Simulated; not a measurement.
{"formula": "Cu3Ag", "space_group": "C2/m", "property": "orbital make-up of the electronic states", "method": {"name": "r²SCAN, with Löwdin's projections of the states", "program": "our DFT code", "known_error": "In our tests on 61 crystals, our DFT code and VASP agreed within 0.05 eV on a centre and 1 point on a share nine times in ten, but another choice of orbitals often changes a share by 10 to 60% of itself, and typically moves a centre by 0.1 eV, or by 0.3 for an early metal's d and 0.7 for a metal's p."}, "notes": ["Our DFT code projects the states on free atoms' orbitals, made orthogonal by Löwdin's method, and our own script averages over energy, so counts and shares are approximate.", "A shell's centre is the mean energy of the middle 80% of its filled states, over all its element's atoms, and its marks are the means around their 10% and 90% points. Its count includes its share of the bonds, so a formally empty shell has one too.", "Energies are from the Fermi level, and states are counted down to −12 eV. A shell may have gaps between its marks, so its centre is a mean and needn't be a level. Weight in a distant band can pull a mark far out, and the centre too.", "Densities of states are of both spins, and are converged to about 5%, except beside narrow peaks and in dips. Those at the Fermi level are averaged over about 0.1 eV, so beside a steep edge they take in its tail."], "caution": "Some of these results are doubtful; see the notes after them.", "values": {"filled_shells": {"Cu 3d": {"electrons_per_atom": 9.8, "centre_eV": -2.84, "lower_mark_eV": -4.4, "upper_mark_eV": -1.8}, "Ag 4d": {"electrons_per_atom": 9.8, "centre_eV": -5.13, "lower_mark_eV": -6.4, "upper_mark_eV": -3.2}}, "states_at_the_fermi_level_per_eV_per_atom": 0.29, "mean_states_per_eV_per_atom_in_ranges_from_the_fermi_level": {"−1.5 to 0 eV": 0.32, "−0.3 to 0 eV": 0.3, "0 to 0.3 eV": 0.26, "0 to 1.5 eV": 0.26}, "shares_at_the_fermi_level_percent": {"Cu 3d": 25, "Ag 4d": 4, "the rest": 71}, "states_at_the_fermi_level_per_eV_per_atom_of_its_element": {"Cu 3d": 0.098, "Ag 4d": 0.048}}, "structure": {"cell": {"a": 10.681, "b": 2.698, "c": 8.843, "beta": 125.48}, "sites": [["Cu", "4i", 0.1117, 0, 0.1713], ["Cu", "4i", 0.1553, 0, 0.7248], ["Cu", "4i", 0.3729, 0, 0.0591], ["Ag", "4i", 0.3908, 0, 0.5642]], "relaxed_in": "r²SCAN", "starting_structure": "a calculated one from the Open Quantum Materials Database"}, "ground_state": {"method": "r²SCAN", "program": "our DFT code", "energy_above_hull_meV_per_atom": 77, "magnetic_order": "none"}, "notes_on_the_results": {"notes": ["Within 1.5 eV of the Fermi level the density of states, per eV and atom and averaged over about 0.1 eV, is highest (0.58) at the lower end of that range. Within 1.5 eV of the Fermi level it is lowest (0.24) at +1.10 eV.", "The rest of the states lies in shells that aren't named, such as most elements' outer s, or in no orbital, as between the atoms. At the Fermi level it is so large that the named shells are a poor description. Most metals' empty p shells aren't projected on, so their neighbours' counts and shares take in part of that weight.", "The remaining notes are on the crystal's structure and ground state.", "Another structure of this formula, one from OQMD in space group P4/nmm, lies 19 meV per atom below the crystal."]}, "run_times": {"this_property": ["Our DFT code, r²SCAN single point with density of states (8 atoms, 14×14×14 k-mesh, 25×25×25 k-mesh for the density of states): 3.8 min on 16 vCPUs (AMD EPYC)."]}}